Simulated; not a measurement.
{"formula": "Ba3NiRuSbO9", "space_group": "P-3m1", "property": "effective masses", "method": {"name": "r²SCAN+U without spin–orbit coupling or phonons, as the bare bands' conductivity masses, averaged over each edge's carriers at 300 K", "program": "The DFT code and BoltzTraP2 26.3.1"}, "notes": ["A carrier's mass is the harmonic mean over directions.", "The distance to the next band is the least at one k-point, among the states within 0.1 eV of the edge.", "The masses are averaged over magnetic domains.", "Spin–orbit coupling on its heavy atoms can change the masses markedly.", "The moments are held in their order, which a real crystal may have lost at 300 K. Another order, even of nearly the same energy, can halve or double a heavy mass.", "Values are capped at 50 mₑ. A heavier mass is only rough, and the interpolation's noise can make it far too light.", "These masses can depend strongly on the U, and with the same U two codes differed by a quarter in one of our tests. Real carriers in such a crystal may hop as small polarons, which are left out.", "The remaining notes are on the crystal's structure and ground state.", "The magnetic orders were compared without spin–orbit coupling, which is strong on Ru, and can change which is lowest.", "r²SCAN+U can choose the wrong magnetic order, or give one to a crystal that really has none."], "caution": "Some of these results are doubtful; see the notes after them.", "structure": {"cell": {"a": 5.808, "c": 14.293}, "sites": [["Ba", "2c", 0, 0, 0.2498], ["Ba", "2d", "1/3", "2/3", 0.0865], ["Ba", "2d", "1/3", "2/3", 0.4081], ["Ni", "1a", 0, 0, 0], ["Ni", "1b", 0, 0, 0.5], ["Ru", "2d", "1/3", "2/3", 0.6485], ["Sb", "2d", "1/3", "2/3", 0.8445], ["O", "6i", 0.1711, 0.8289, 0.5812], ["O", "6i", 0.1686, 0.8314, 0.9146], ["O", "6i", 0.4827, 0.5173, 0.7464]], "relaxed_in": "r²SCAN+U (U = 2.4 eV on Ni)", "starting_structure": "a calculated one from the Materials Project"}, "values": {"electron_mass_mₑ": 21, "electron_masses_by_direction_mₑ": {"in the ab plane": 15, "along c": "over 50"}, "electron_density_of_states_mass_mₑ": 8.2, "effective_density_of_conduction_states_at_300_K_per_cm3": 5.9e+20, "distance_to_the_next_conduction_band_of_its_spin_eV": 0.07, "hole_mass_mₑ": 5.6, "hole_masses_by_direction_mₑ": {"in the ab plane": 3.8, "along c": "over 50"}, "hole_density_of_states_mass_mₑ": 5.6, "effective_density_of_valence_states_at_300_K_per_cm3": 3.3e+20, "distance_to_the_next_valence_band_of_its_spin_eV": 0.15}, "ground_state": {"method": "r²SCAN+U", "program": "dft", "energy_above_hull_meV_per_atom": 0, "magnetic_order": "antiferromagnetic"}, "notes_on_the_results": {"notes": ["Electrons: 14.7 mₑ in the ab plane and 110 along c, with a harmonic mean of 20.7. Their density-of-states mass, with all bands and valleys, is 8.23 mₑ. At the edge's own wavevector, the next band of its spin lies 0.17 eV higher. Among the states within 0.1 eV of the edge, that vertical distance falls to about 0.07 eV.", "Holes: 3.83 mₑ in the ab plane and 110 along c, with a harmonic mean of 5.65. Their density-of-states mass, with all bands and valleys, is 5.63 mₑ. At the edge's own wavevector, the next band of its spin lies 0.34 eV lower. Among the states within 0.1 eV of the edge, that vertical distance falls to about 0.15 eV.", "The gap of these bands, 1.30 eV, is well under HSE06's, 2.58, but HSE06 can overstate the gaps of such compounds, so either may be the nearer.", "The magnetic cell is twice as large as the crystal's primitive cell. That folds the bands, so the next band can be the same one, brought from another wavevector.", "The remaining notes are on the crystal's structure and ground state.", "In its magnetic order, a distortion shifts atoms by up to 0.09 Å, which is averaged out in the structure that is given.", "The crystal has moments on Ru, which has no U, and in our tests on such compounds the gap in r²SCAN+U was typically a third of HSE06's."], "on_the_method": {"known_error": "We have no test on magnets or on bands as narrow as its electrons' and holes', whose masses depend strongly on the functional and the U, and whose real carriers often hop as small polarons."}}, "run_times": {"this_property": ["r²SCAN+U single point with band energies, 7 runs (60 atoms, 72 k-points, spin-polarised): from 1.9 min (bands at 21 k-points) to 6.6 min (bands at 160 k-points) on 16 vCPUs (AMD EPYC), summing to 36 min.", "BoltzTraP2, band interpolation and Boltzmann transport (60 atoms, 24 bands, 300 irreducible k-points): 5 s on 4 vCPUs (AMD EPYC).", "Together these used 9.6 vCPU-hours."]}}